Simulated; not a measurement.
{"formula": "TlBiVCl6", "space_group": "P-31c", "property": "magnetic ordering temperature, exchange couplings and magnons", "method": {"name": "r²SCAN+U+rVV10 (U = 1 eV on V) fit to collinear orders' energies, with a classical Monte Carlo", "program": "The DFT code and UppASD 6.0.2", "known_error": "On oxides and fluorides with a U it was mostly too low, and came within a quarter of the measured ordering temperature for 7 of 9 in our first test but only 1 of 11 in a second, where it gave 0.1 to 2 times the measured one, and it was far too high for a ferromagnetic iodide."}, "notes": ["These values belong to the calculated collinear order, which may well not be the real one, and another order would have others.", "The couplings are from the energies of collinear orders, with the relaxed crystal held. 9 runs were made, in cells of up to 36 atoms. The k-meshes have 8 to 32 points.", "The Curie–Weiss temperature is much rougher than an ordering temperature, and can have the wrong sign where couplings compete.", "A coupling's neighbours are the number of such pairs that an atom of its first site has, on average.", "With the same couplings, quantum spins S would have mean-field and Curie–Weiss temperatures (S + 1)/S times as large as these classical ones.", "With a U the couplings and magnons may still be too strong. Classical spins order too low, which can hide that in the temperature.", "The values leave out spin–orbit coupling.", "The remaining notes are on the crystal's structure and ground state.", "In our tests on five chlorides and bromides, the gap in r²SCAN with a U was up to 1.5 eV too narrow.", "With spin–orbit coupling a gap in r²SCAN+U+rVV10 is usually too narrow, so it needn't be nearer the real one than the gap without.", "r²SCAN+U+rVV10 can choose the wrong magnetic order, or give one to a crystal that really has none."], "caution": "Some of these results are doubtful; see the notes after them.", "structure": {"cell": {"a": 6.795, "c": 13.451}, "sites": [["Tl", "2b", 0, 0, 0], ["Bi", "2c", "1/3", "2/3", 0.25], ["V", "2d", "2/3", "1/3", 0.25], ["Cl", "12i", 0.0241, 0.3826, 0.6398]], "relaxed_in": "r²SCAN+U+rVV10 (U = 1 eV on V)", "starting_structure": "a calculated one from the Alexandria database"}, "values": {"neel_temperature_K": null, "mean_field_temperature_K": null, "curie_weiss_temperature_K": -2.1, "model_keeps_the_order": null, "magnon_bandwidth_meV": null, "mean_spins_with_what_they_induce_μB": {"V": 3.0}, "chief_couplings": [{"pair": "V–V", "distance_Å": 6.8, "neighbours": 6, "spins": "67% opposed", "J_meV": -0.07}, {"pair": "V–V", "distance_Å": 7.79, "neighbours": 6, "spins": "67% opposed", "J_meV": -0.02}]}, "ground_state": {"method": "r²SCAN+U+rVV10", "program": "dft", "energy_above_hull_meV_per_atom": 40, "magnetic_order": "antiferromagnetic", "kind_of_order_is_decided_in_this_method": false}, "notes_on_the_results": {"notes": ["They are fitted to E = −Σ J e·e over pairs of unit vectors, so a positive J favours parallel spins. There are 2 couplings, out to 7.8 Å, which take in those of longer bonds. The fit misses the energies by 0.01 meV per spin, where those energies span 0.35 meV per spin.", "All of one atom's couplings add up to: V +0.18 meV. In such a sum each counts as positive where it favours this order. In the model, parallel spins lie 0.36 meV per spin above this order, with the structure held.", "Cooled in UppASD, the model ends in a spiral or canted state, 0.02 meV per spin below this order. That gain is 15.6% of the cooled state's energy. In that state the V–V pairs at 6.80 Å that are parallel in this order have a mean cosine of −0.22, and the V–V pairs at 6.80 Å that are opposed in this order have a mean cosine of −0.62. The gain is under twice what the fit misses its own energies by, so it doesn't show which state is really lower.", "In a classical Monte Carlo (UppASD) the cooled state orders at 0.27 K, against 0.83 K in mean field. Since that state isn't the collinear order that was calculated, neither of its temperatures is given as a value.", "The remaining notes are on the crystal's structure and ground state.", "The magnetic order is undecided, since the lowest states are too close to rank with confidence.", "The gap depends on the order: in r²SCAN+U+rVV10 and on the same k-points, another state, with a net moment of 3.0 μB per formula unit, has a gap that is 0.06 eV narrower.", "The ground state's band edges weren't searched for again with spin–orbit coupling, so its gap with that may be too wide."]}, "run_times": {"this_property": ["r²SCAN+U+rVV10 single point, 7 runs (36 atoms, spin-polarised): from 8 s (8 k-points) to 21 s (16 k-points) on 16 vCPUs, summing to 2.0 min.", "r²SCAN+U+rVV10 single point, 2 runs (18 atoms, 32 k-points, spin-polarised): 38 to 43 s each on 4 vCPUs (Intel Xeon).", "UppASD, classical Heisenberg Monte Carlo temperature scan with the model's ground state (4 spins and 24 couplings per cell, supercells of some thousands of spins): 67 s on 16 vCPUs (Intel Xeon).", "Together these used 55 vCPU-minutes."]}}